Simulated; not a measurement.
{"material": "P4₂/mnm V₈N(110) on Pm-3m NiAl(110)", "family": "joints between two conductors", "design": {"substrate": "NiAl", "film": "V8N", "fit": 1}, "method": "One abrupt interface between two stoichiometric slabs in vacuum, at 0 K, with the film strained to the substrate. Each crystal was relaxed beforehand in r²SCAN+rVV10 in VASP. The learned potential PET-MAD ranked its faces and endings, and with D3 chose the arrangement, and but for a ferromagnet set the film's thinning and inner displacements and each slab's far face, which DFT holds as they are. r²SCAN+rVV10 in our DFT code (PAW, 480 eV, dipole correction) relaxed up to 6 Å on each side of the interface, and the same atoms of each slab alone, for up to three pairs of endings. The values are those of the pair with the highest work of separation less what its two cuts cost in the potential.", "check_against_measurements": {"summary": "The works were compared with published values for 30 pairs. The 6 pairs of solid elements, whose values rest on estimated surface energies, were 0.27 J/m² off (root mean square), but the 24 of a metal on a carbide, nitride or boride, mostly measured as liquid drops and then raised by 28% (the median by which the solid metals' calculated surface energies exceed their liquids' measured surface tensions), were 1.3 J/m² too high on average, and their differences hardly beat predicting none (1.15 against 1.26 J/m²). The work functions of 41 faces, nearly all of elements, were 0.31 eV off, and 0.11 eV too low on average. Works between other compounds, and the distance, are unchecked. About a fifth of the library was added after this comparison: most of its magnets, ordered alloys and semimetals, every crystal of over 24 atoms, and those with Pr, Nd or a noble gas.", "properties": {"work of separation": {"bar": "missed, with an error in a change of 1.18 J/m², against a bar of 0.45 and 1.44 for predicting no change", "least_change_taken_as_resolved": "1.45 J/m²"}, "contact potential": {"bar": "missed, with an error in a change of 0.41 eV, against a bar of 0.30 and 0.82 for predicting no change", "least_change_taken_as_resolved": "0.45 eV"}}}, "known_limit": "Where a line on other endings gives only their values, their warnings weren't printed. Such an ending may have a field, charge in its bands, next to no gap or rearranged atoms, as about half of those in a test of junctions did.", "warnings": ["Nothing tests whether the two crystals would react, or whether this interface could be grown. Other faces, endings or oxygen contents can give very different values."], "caution": "Some of these results are doubtful; see the notes after them.", "substrate": {"formula": "NiAl", "space_group": "Pm-3m", "lattice_lengths_A": [2.857, 2.857, 2.857], "face": "(110)", "cells_in_the_ending": 1, "outer_planes_before_relaxing": "NiAl, NiAl at 2.0 Å", "bare_work_function_eV": 4.92}, "film": {"formula": "V8N", "space_group": "P4_2/mnm", "lattice_lengths_A": [8.673, 8.673, 2.954], "face": "(110)", "cells_in_the_ending": 1, "outer_planes_before_relaxing": "V₂, V at 0.3 Å, V₄ at 1.5 Å, V at 2.6 Å", "bare_work_function_eV": 4.03}, "fit": "1 cell of V₈N(110) on 3 of NiAl(110), with [001] along [001], in 34.6 Å² and 72 atoms; the film is strained by −1.2% and −3.3% in the plane and +2.2% along its normal", "values": {"work_of_separation_J_per_m2": 3.63, "shortest_distance_across_A": 2.3, "contact_potential_eV": -0.89}, "standard_errors": {}, "definitions": {"work_of_separation_J_per_m2": "The energy to part the interface into two relaxed slabs, with the film still strained.", "shortest_distance_across_A": "The shortest distance between an atom of the substrate and one of the film.", "contact_potential_eV": "The film's work function less the substrate's, on the bare faces that join."}, "search": ["the learned potential PET-MAD, with D3's dispersion, relaxed 30 placings of 3 pairs of endings, and has a work of separation of 3.90 J/m² for this one", "NiAl ends, before relaxing and in one cell of its face, in NiAl, NiAl at 2.0 Å", "V₈N ends, before relaxing and in one cell of its face, in V₂, V at 0.3 Å, V₄ at 1.5 Å, V at 2.6 Å"], "other_endings": ["in the same DFT with V₈N ending in V₃, V₄N₂ at 1.6 Å, V₃ at 3.1 Å, which ranks 0.40 J/m² behind: contact potential −1.11 eV and work of separation 3.37 J/m²", "in the same DFT with V₈N ending in V, V₄N₂ at 1.4 Å, V₃ at 2.9 Å, which ranks 0.42 J/m² behind: contact potential −0.91 eV and work of separation 3.22 J/m²"], "bonding": "shortest distance across 2.30 Å (V–Ni, the film's atom first); contacts within 1.17 times their covalent radii and 0.7 Å of both atoms' shortest: V–Ni 20.2 per nm² at 2.30–2.92 Å, V–Al 31.8 per nm² at 2.66–2.91 Å", "structure": {"cell_A": [[2.857, 0.0, 0.0], [0.0, 12.122, 0.0], [0.0, 0.0, 38.4]], "symbols": "Ni Al Ni Al Ni Al Ni Al Ni Al Ni Al Ni Al Ni Al Ni Al Ni Al Ni Al Ni Al Ni Al Ni Al Ni Al Ni Al Ni Al Ni Al V V V V V N N V V V V V V V V V V V V V V V V N N V V V V V V V V V V V", "substrate_atoms": 36, "positions_from_the_learned_potential_A": [[0.0, 2.02, 7.4], [1.43, 0.0, 7.26], [2.86, 12.12, 9.37], [1.43, 2.02, 9.32], [0.0, 2.02, 11.34], [1.43, 12.12, 11.35], [0.0, 12.12, 13.25], [1.43, 2.05, 13.32], [0.0, 2.01, 15.3], [1.43, 12.12, 15.15], [2.86, 12.12, 16.97], [1.43, 1.91, 17.41], [0.0, 6.06, 7.4], [1.43, 4.04, 7.26], [2.86, 4.04, 9.37], [1.43, 6.06, 9.32], [0.0, 6.06, 11.34], [1.43, 4.04, 11.35], [0.0, 4.05, 13.4], [1.43, 6.06, 13.51], [2.86, 6.06, 15.81], [1.43, 4.04, 15.41], [1.43, 4.59, 17.7], [0.0, 6.07, 18.96], [0.0, 10.1, 7.4], [1.43, 8.09, 7.26], [2.86, 8.08, 9.37], [1.43, 10.1, 9.32], [0.0, 10.1, 11.34], [1.43, 8.08, 11.35], [0.0, 8.07, 13.4], [1.43, 10.07, 13.32], [0.0, 10.11, 15.3], [1.43, 8.09, 15.41], [1.43, 7.55, 17.7], [1.43, 10.22, 17.41], [0.01, 6.06, 31.14], [1.44, 4.11, 29.97], [1.44, 8.02, 29.98], [1.43, 1.32, 29.77], [1.43, 10.81, 29.78], [0.0, 0.01, 30.13], [1.44, 6.07, 29.87], [0.01, 6.07, 28.47], [0.01, 9.15, 28.31], [0.01, 2.99, 28.31], [0.01, 0.0, 28.06], [1.44, 7.62, 26.89], [1.44, 4.52, 26.89], [1.44, 10.58, 26.73], [1.44, 1.55, 26.73], [0.01, 6.07, 25.63], [0.01, 9.03, 25.31], [0.01, 3.11, 25.31], [0.01, 0.01, 25.11], [1.44, 10.24, 23.69], [1.44, 1.9, 23.69], [1.44, 7.46, 23.72], [1.44, 4.68, 23.72], [0.01, 6.07, 23.72], [1.44, 0.01, 23.67], [0.01, 0.01, 22.23], [0.01, 3.09, 22.11], [0.01, 9.05, 22.12], [0.01, 6.07, 21.81], [1.44, 1.57, 20.6], [1.44, 10.56, 20.61], [1.44, 4.51, 20.59], [1.43, 7.62, 20.59], [0.01, 0.01, 19.28], [0.0, 3.2, 19.18], [0.0, 8.93, 19.18]], "relaxed_positions_A": [[0.0, 2.02, 7.4], [1.43, 0.0, 7.26], [2.86, 12.12, 9.37], [1.43, 2.02, 9.32], [0.0, 2.02, 11.34], [1.43, 12.12, 11.35], [0.0, 12.12, 13.25], [1.43, 2.05, 13.32], [0.0, 2.0, 15.3], [1.43, 12.12, 15.17], [2.86, 12.12, 17.03], [1.43, 1.92, 17.41], [0.0, 6.06, 7.4], [1.43, 4.04, 7.26], [2.86, 4.04, 9.37], [1.43, 6.06, 9.32], [0.0, 6.06, 11.34], [1.43, 4.04, 11.35], [0.0, 4.05, 13.4], [1.43, 6.06, 13.52], [2.86, 6.06, 15.88], [1.43, 4.04, 15.4], [1.43, 4.57, 17.71], [0.01, 6.06, 18.96], [0.0, 10.1, 7.4], [1.43, 8.09, 7.26], [2.86, 8.08, 9.37], [1.43, 10.1, 9.32], [0.0, 10.1, 11.34], [1.43, 8.08, 11.35], [0.0, 8.07, 13.4], [1.43, 10.07, 13.32], [0.0, 10.12, 15.3], [1.43, 8.08, 15.4], [1.43, 7.56, 17.71], [1.43, 10.2, 17.41], [0.01, 6.06, 31.22], [1.43, 4.11, 30.05], [1.44, 8.02, 30.06], [1.43, 1.32, 29.85], [1.43, 10.81, 29.85], [-0.0, 0.0, 30.21], [1.43, 6.06, 29.95], [0.01, 6.07, 28.55], [0.01, 9.14, 28.39], [0.0, 2.98, 28.39], [0.01, 0.0, 28.14], [1.44, 7.62, 26.97], [1.44, 4.51, 26.97], [1.44, 10.58, 26.81], [1.44, 1.55, 26.81], [0.01, 6.06, 25.71], [0.01, 9.02, 25.39], [0.01, 3.11, 25.39], [0.01, 0.01, 25.19], [1.43, 10.24, 23.77], [1.44, 1.9, 23.77], [1.44, 7.45, 23.77], [1.44, 4.68, 23.78], [0.01, 6.07, 23.79], [1.43, 0.0, 23.75], [0.01, 0.0, 22.31], [0.01, 3.07, 22.18], [0.01, 9.06, 22.18], [0.01, 6.07, 21.87], [1.43, 1.56, 20.69], [1.43, 10.57, 20.69], [1.43, 4.5, 20.63], [1.43, 7.63, 20.63], [0.0, 0.0, 19.33], [0.0, 3.2, 19.25], [0.0, 8.93, 19.25]], "largest_force_eV_per_A": 0.02}, "notes_on_the_results": {"warnings": ["The interface has rearranged, moving an atom of Al in NiAl by 2.1 Å. The work includes that, and another search could end elsewhere."]}, "run_times": ["structure search with the learned potential PET-MAD and D3 (72 atoms): 168 s on 16 vCPUs (AMD EPYC).", "r²SCAN+rVV10 relaxation of a slab in our DFT code, 7 runs (36 to 72 atoms): 57 to 492 s each on 16 vCPUs (AMD EPYC, Intel Xeon).", "r²SCAN+rVV10 single point of a slab in our DFT code, 7 runs (36 to 72 atoms): 34 to 323 s each on 16 vCPUs (AMD EPYC, Intel Xeon)."]}